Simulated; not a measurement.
{"formula": "SrAg2Ge2", "space_group": "I4/mmm", "property": "plasma frequency and Fermi velocity", "method": {"name": "r²SCAN", "program": "The DFT code and BoltzTraP2 26.3.1", "known_error": "In our tests on 28 metals, its plasma frequencies missed the measured ones by 13% in the median and were mostly too high, most of all in the magnets Fe and FeSn, at 1.7 and 2.6 times the measured."}, "notes": ["BoltzTraP2 interpolated the bands from 180 irreducible k-points. The sums over the Fermi surface are at 300 K, without spin–orbit coupling. The plasma frequency is Drude's, unscreened. All electrons are taken to have one mean free path λ, which isn't calculated. Correlations that make electrons heavier are left out."], "values": {"plasma_frequency_eV": 5.42, "rms_fermi_velocity_1e5_m_per_s": 9.03, "resistivity_times_mean_free_path_1e-16_ohm_m2": 15.5, "lowest_plasma_frequency_eV": 4.91, "highest_plasma_frequency_eV": 6.34, "resistivity_times_mean_free_path_along_best_axis_1e-16_ohm_m2": 11.7, "resistivity_times_mean_free_path_along_worst_axis_1e-16_ohm_m2": 18.5}, "structure": {"cell": {"a": 4.469, "c": 10.767}, "sites": [["Sr", "2a", 0, 0, 0], ["Ag", "4d", 0, 0.5, 0.25], ["Ge", "4e", 0, 0, 0.3861]], "relaxed_in": "r²SCAN", "starting_structure": "a measured one from the Crystallography Open Database"}, "ground_state": {"method": "r²SCAN", "program": "dft", "energy_above_hull_meV_per_atom": 0, "magnetic_order": "none"}, "notes_on_the_results": {"notes": ["The plasma frequency is 4.91 eV in the ab plane and 6.34 along c, with a root mean square of 5.42.", "The resistivity times λ is 18.5 × 10⁻¹⁶ Ω m² in the ab plane and 11.7 along c, with a harmonic mean of 15.5."]}, "run_times": {"this_property": ["r²SCAN single point with band energies, 3 runs (5 atoms, 400 k-points): from 11 s (bands at 89 k-points) to 19 s (bands at 320 k-points) on 4 vCPUs (AMD EPYC), summing to 41 s.", "BoltzTraP2, band interpolation and Boltzmann transport, 2 runs (5 atoms, 3 bands): 8 s (89 irreducible k-points) and 9 s (180 irreducible k-points) on 4 vCPUs (AMD EPYC).", "Together these used 3.9 vCPU-minutes."]}}